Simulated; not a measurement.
{"formula": "Nd5Mg41", "space_group": "I4/m", "property": "relaxed structure and formation energy", "method": {"name": "r²SCAN", "program": "our DFT code", "known_error": "On compounds of trivalent lanthanides with 4f in the core in our tests, it missed measured volumes by 1.5% and five formation enthalpies by 0.1 eV per atom on average. Its competing phases and elements may have used any of our builds. Put on one zero, their energies agreed within 0.13 meV per atom in nine of ten, but about one magnetic run in fifty ended in another state."}, "notes": ["A learned potential took the relaxation's first steps, and DFT finished it. No distortion of lower symmetry was looked for, except any that an order of spins or orbitals brings, so the crystal may be unstable against one.", "The hull is built from a list of measured and predicted phases of these elements, in the same method. Most of those were relaxed by a learned potential and then loosely by DFT, which in a few left the potential's cell as it was.", "The states at the Fermi level are averaged over about 0.1 eV.", "A label such as Nd1 counts that element's sites, in the structure's order.", "The formation energy is relative to double hcp Nd and hcp Mg.", "Our list of phases has no other structure of this formula, so none was compared.", "Nd is calculated as trivalent, with its 4f electrons held in the core, so their moment and levels are left out. Its PAW file is pslibrary's, regenerated with an added f projector that was set by agreement with VASP.", "Holding 4f in the core leaves false steps in formation energy from one lanthanide to the next. The energy above the hull mostly cancels these steps. A frozen 4f shell overstates the lanthanides' contraction."], "structure": {"cell": {"a": 14.676, "c": 10.352}, "sites": [["Nd", "2a", 0, 0, 0], ["Nd", "8h", 0.236, 0.4289, 0], ["Mg", "2b", 0, 0, 0.5], ["Mg", "8f", 0.25, 0.25, 0.25], ["Mg", "8h", 0.0107, 0.5969, 0], ["Mg", "8h", 0.1218, 0.2209, 0], ["Mg", "8h", 0.2162, 0.6599, 0], ["Mg", "16i", 0.0612, 0.7727, 0.1468], ["Mg", "16i", 0.0764, 0.136, 0.3095], ["Mg", "16i", 0.0764, 0.3671, 0.2577]], "relaxed_in": "r²SCAN", "before_relaxation": {"source": "a calculated one from the Materials Project", "space_group": "I4/m", "cell": {"a": 14.694, "c": 10.453}, "sites": [["Nd", "2a", 0, 0, 0], ["Nd", "8h", 0.2362, 0.4293, 0], ["Mg", "2b", 0, 0, 0.5], ["Mg", "8f", 0.25, 0.25, 0.25], ["Mg", "8h", 0.0094, 0.5975, 0], ["Mg", "8h", 0.1221, 0.2215, 0], ["Mg", "8h", 0.2174, 0.6589, 0], ["Mg", "16i", 0.0609, 0.7735, 0.147], ["Mg", "16i", 0.0767, 0.136, 0.31], ["Mg", "16i", 0.0765, 0.3668, 0.2585]]}}, "values": {"formation_energy_eV_per_atom": -0.076, "energy_above_hull_meV_per_atom": 0, "band_gap_eV": 0.0, "states_at_fermi_level_per_eV_per_atom": 0.32, "unenhanced_sommerfeld_coefficient_mJ_per_K2_per_mol_of_atoms": 0.74, "density_g_per_cm3": 2.56, "volume_Å3_per_atom": 24.24, "magnetic_order_without_4f_moments": "none", "dimensions_of_bonding": 3, "is_polar": false, "nearest_neighbours_Å": {"Mg–Mg": 2.86, "Nd–Mg": 3.4}, "neighbours": {"Nd1": "20 Mg (4 at 3.70, 8 at 3.77 and 8 at 3.94 Å)", "Nd2": "16 Mg at 3.40 to 3.70 Å", "Mg1": "8 Mg at 3.02 Å [cube]", "Mg2 and Mg6": "10 Mg at 2.95 to 3.23 Å and 2 Nd at 3.69 to 3.77 Å [icosahedron]", "Mg3": "9 Mg at 2.86 to 3.31 Å and 1 Nd at 3.64 Å", "Mg4": "12 Mg at 3.09 to 3.50 Å and 2 Nd at 3.48 and 3.70 Å", "Mg5": "10 Mg at 2.95 to 3.20 Å and 2 Nd at 3.40 and 3.48 Å [icosahedron]", "Mg7": "9 Mg at 2.95 to 3.50 Å and 3 Nd (1 at 3.48, 1 at 3.52 and 1 at 3.94 Å)", "Mg8": "10 Mg at 3.00 to 3.49 Å and 2 Nd at 3.64 and 3.66 Å"}, "lowest_mixture_of_other_formulas": [{"formula": "Nd2Mg17", "space_group": "R-3m", "share_of_atoms": 0.976, "formation_energy_eV_per_atom": -0.071, "structure_is_by_analogy": true}, {"formula": "NdMg3", "space_group": "Fm-3m", "share_of_atoms": 0.024, "formation_energy_eV_per_atom": -0.146, "structure_is_from": "the Materials Project"}], "energy_above_that_mixture_meV_per_atom": -3}, "notes_on_the_results": {"notes": ["The relaxed crystal is itself among the listed phases, one from the Materials Project, and the Materials Project or the COD lists a sample in its space group.", "No moments survive from a start with parallel spins."]}, "run_times": {"relaxation_and_ground_state": ["The learned potential PET-OMat, first guess at the structure, which DFT may not use (46 atoms): 11 s on 4 vCPUs (AMD EPYC).", "Our DFT code, r²SCAN single point, 4 runs (46 atoms): from 12 s (32 k-points, light settings) to 48 s (3×3×3 k-mesh, spin-polarised) on 16 vCPUs, summing to 1.8 min.", "Our DFT code, r²SCAN relaxation (46 atoms, 45 k-points, 5 steps): 50 s on 16 vCPUs (Intel Xeon).", "Our DFT code, r²SCAN single point with band energies (46 atoms, 45 k-points, bands at 42 k-points): 39 s on 16 vCPUs (Intel Xeon).", "Together these used 54 vCPU-minutes."]}}